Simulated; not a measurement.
{"reaction": "TiF4(NCMe) → TiF4 + MeCN", "what": "Loss of NCMe from (acetonitrile)tetrafluorotitanium as a neutral molecule, in the gas", "ligands": {"NCMe": "acetonitrile"}, "about": "Each species is calculated as one uncharged molecule in vacuum, in its lowest form found, whatever its form in a real solid, liquid or vapour. Molecules are chosen to fill series, and some have never been made.", "series": ["Loss of NCMe from MF4(NCMe) as a neutral molecule, in the gas", "Loss of L from TiF4L as a neutral molecule, in the gas", "Loss of NCMe from Ti(NCMe)Z4 as a neutral molecule, in the gas"], "method": {"program": "The DFT code, in Gaussian basis sets, with all electrons and scalar relativity (X2C).", "structures": "Shapes, conformers and spins were searched with the learned potential OrbMol-v2. The lowest few of each spin were then relaxed in PBE0-D3(BJ), which also gave the harmonic vibrations. That used x2c-TZVPPall on C and H, and the energies' basis on other atoms.", "energies": "Single points on those structures, each with a search for lower electronic states, in x2c-TZVPPall (quadruple zeta from K on) with added diffuse functions, and with no counterpoise correction. Open shells are unrestricted, and so is a singlet where that lowers it. Each species has the spin that is lowest in ωB97M-V, which is the main method. ωB97M(2) is a double hybrid.", "CCSD(T)": "On restricted Hartree–Fock orbitals, in x2c-TZVPPall, plus MP2's change on going to x2c-QZVPPall with added diffuse functions. Hf to Hg instead have cc-pwCVTZ-PP and cc-pwCVQZ-PP, with core potentials. The valence is correlated, with any shells just under it, and the rest is frozen. It isn't extrapolated to a complete basis.", "thermal_terms": "An ideal gas at 1 bar, of rigid rotors with PBE0-D3(BJ)'s unscaled harmonic vibrations. The entropy of modes under about 100 cm⁻¹ is damped by Grimme's formula. Only one conformer counts, so entropies and free energies of floppy molecules are rough. All the methods share these terms, and the spin–orbit shift.", "charges_and_bond_orders": "Intrinsic charges and spin populations come from the DFT code's own form of intrinsic atomic orbitals, and bond orders are Wiberg–Mayer indices in similar orbitals.", "spin_orbit_coupling": "Only degenerate radicals' first-order lowering is counted, from their PBE0 orbitals, or for a free atom from the DFT code's built-in PBE atom."}, "check_against_measurements": "This reaction counts as unchecked, as the check had too few cases like it. On 25 measured binding enthalpies of neutral ligands (mostly CO on transition metals, and amines and ethers on group 13), ωB97M-V is off by a mean of 13 kJ/mol (12%), and misses the marks that were set beforehand.", "check_of_the_search": "Of 139 random reactions that were searched again, with 2.5 times the effort and other random starts, 0 of 263 species and 2 of 32 saddles came out over 4 kJ/mol lower. The largest fall in a barrier was 41 kJ/mol (13%). The reaction enthalpies moved by a mean of 0.1 kJ/mol (0.04%). That leaves out 1 whose repeat hadn't ended.", "products_less_reactants": {"enthalpy_at_298_K_kJ_per_mol": {"ωB97M-V": 47.5, "PBE0-D3(BJ)": 46.0, "r²SCAN-D4": 49.2, "ωB97M(2)": 48.9, "CCSD(T)": 52.6}, "agreement": "The 5 values agree on its sign. They span 7 kJ/mol, or 14% of ωB97M-V's.", "its_parts_kJ_per_mol": {"ωB97M-V electronic energy": 52.9, "spin–orbit shift": 0.0, "PBE0-D3(BJ) zero-point energy": -4.1, "heating to 298 K": -1.3}, "PBE0-D3(BJ)_entropy_at_298_K_J_per_mol_K": 127, "ωB97M-V_Gibbs_energy_at_1_bar_kJ_per_mol": {"298 K": 10, "500 K": -19, "700 K": -47}, "D3(BJ)_dispersion's_part_of_PBE0's_value_kJ_per_mol": 6.4}, "the_broken_bond_in_PBE0-D3(BJ)": {"ligand": "NCMe", "distances_Å": {"Ti–N": 2.329}, "bond_order": 0.24, "relaxed_force_constant_N_per_m": 52, "ligand's_intrinsic_charge_e": 0.13, "ligand's_Bader_charge_e": 0.06, "electronic_energy_to_part_the_unrelaxed_fragments_kJ_per_mol": 82, "their_relaxation_afterwards_kJ_per_mol": {"the rest": -30, "the ligand": 0}}, "ceilings_on_the_rate": {"method": "A rough ceiling, as no path was searched: the equilibrium constant, times the rate at which the two products would rejoin if every collision of hard spheres 5 Å across did so, and at most kT/h. A barrier to rejoining, a change of spin or the need to line up makes the real rate lower, perhaps by powers of ten. It's the forward rate alone, in the high-pressure limit, so a small molecule at a reactor's pressure can be far slower, and a surface far faster. The rates aren't checked against measurements, and an error of 10 kJ/mol changes one 8-fold at 300 °C. The methods share their entropies, whose error can be tenfold too, and isn't in the spread.", "200 °C": {"log10_of_the_rate_per_s": {"ωB97M-V": 11.5, "PBE0-D3(BJ)": 11.7, "r²SCAN-D4": 11.3, "ωB97M(2)": 11.3, "CCSD(T)": 10.9}, "spread_across_methods_in_powers_of_ten": 0.7, "in_ωB97M-V": {"set_by": "the products' parting", "ΔH_kJ_per_mol": 45, "log10_of_the_prefactor_of_exp(−ΔH/RT)_per_s": 16.4}}, "300 °C": {"log10_of_the_rate_per_s": {"ωB97M-V": 12.4, "PBE0-D3(BJ)": 12.6, "r²SCAN-D4": 12.3, "ωB97M(2)": 12.3, "CCSD(T)": 12.0}, "spread_across_methods_in_powers_of_ten": 0.6, "in_ωB97M-V": {"set_by": "the products' parting", "ΔH_kJ_per_mol": 43, "log10_of_the_prefactor_of_exp(−ΔH/RT)_per_s": 16.4}}, "400 °C": {"log10_of_the_rate_per_s": {"ωB97M-V": 13.1, "PBE0-D3(BJ)": 13.1, "r²SCAN-D4": 13.0, "ωB97M(2)": 13.0, "CCSD(T)": 12.7}, "spread_across_methods_in_powers_of_ten": 0.5, "at the cap that kT/h sets": ["PBE0-D3(BJ)"], "in_ωB97M-V": {"set_by": "the products' parting", "ΔH_kJ_per_mol": 41, "log10_of_the_prefactor_of_exp(−ΔH/RT)_per_s": 16.3}}}, "species": [{"species": "TiF4(NCMe)", "name": "(acetonitrile)tetrafluorotitanium", "formula": "C2H3F4NTi", "spin": "singlet", "starts_relaxed": {"by the learned potential": 48, "by DFT, until clearly higher": 1}, "in_PBE0-D3(BJ)": {"bonds_to_the_centre": [{"ligand": "F", "count": 4, "distances_Å": {"Ti–F": 1.752}, "bond_order": 0.88, "relaxed_force_constant_N_per_m": 436, "ligand's_intrinsic_charge_e": -0.45}, {"ligand": "NCMe", "count": 1, "distances_Å": {"Ti–N": 2.329}, "bond_order": 0.24, "relaxed_force_constant_N_per_m": 52, "ligand's_intrinsic_charge_e": 0.13}], "angles_degrees": {"F–Ti–F": [99, 118], "F–Ti–N": [81, 180]}, "centre's_charge_e": {"intrinsic": 1.75, "Bader": 2.5}, "dipole_moment_D": 8.17, "highest_filled_level_eV": -10.75, "orbital_gap_eV": 8.64, "zero_point_energy_kJ_per_mol": 148.3, "entropy_at_298_K_J_per_mol_K": 422, "strongest_harmonic_infrared_bands_[cm⁻¹,km/mol]": [[259, 71], [743, 317], [774, 534], [1458, 26], [2438, 79]], "atoms_Å": "Ti 0.000 0.000 0.000; F 0.472 -1.636 0.416; F 0.499 0.006 -1.688; F 1.004 0.876 1.151; F -1.723 -0.121 0.343; C -1.328 4.585 -1.173; C -0.938 3.239 -0.827; N -0.629 2.173 -0.554; H -0.788 5.296 -0.547; H -2.399 4.709 -1.016; H -1.093 4.778 -2.220"}}, {"species": "TiF4", "name": "titanium tetrafluoride", "formula": "F4Ti", "spin": "singlet", "starts_relaxed": {"by the learned potential": 16, "by DFT, until clearly higher": 3}, "in_PBE0-D3(BJ)": {"bonds_to_the_centre": [{"ligand": "F", "count": 4, "distances_Å": {"Ti–F": 1.741}, "bond_order": 0.9, "relaxed_force_constant_N_per_m": 475, "ligand's_intrinsic_charge_e": -0.45}], "angles_degrees": {"F–Ti–F": [109]}, "centre's_charge_e": {"intrinsic": 1.79, "Bader": 2.48}, "dipole_moment_D": 0.0, "highest_filled_level_eV": -12.5, "orbital_gap_eV": 9.49, "zero_point_energy_kJ_per_mol": 25.0, "entropy_at_298_K_J_per_mol_K": 307, "strongest_harmonic_infrared_bands_[cm⁻¹,km/mol]": [[219, 54], [805, 778]], "atoms_Å": "Ti 0.000 0.000 0.000; F 1.258 -0.965 -0.717; F 0.548 1.645 0.156; F -0.392 -0.633 1.573; F -1.415 -0.046 -1.013"}}, {"species": "MeCN", "name": "acetonitrile", "formula": "C2H3N", "smiles": "CC#N", "spin": "singlet"}], "run_times": ["search over shapes, conformers and spins, with the learned potential OrbMol-v2, 3 runs (5 to 11 atoms): 12 to 67 s each on 4 vCPUs (AMD EPYC).", "PBE0-D3(BJ) relaxations and vibrations, in the DFT code, 3 runs (5 to 11 atoms): 22 to 232 s each on 4 vCPUs (AMD EPYC).", "single points in four functionals, with PBE0's charges and bond orders, in the DFT code, 3 runs (5 to 11 atoms): 14 to 137 s each on 4 vCPUs (AMD EPYC).", "CCSD(T) in a triple-zeta basis, and MP2 in a quadruple-zeta one, in the DFT code (11 atoms): 187 s on 16 vCPUs (AMD EPYC).", "CCSD(T) in a triple-zeta basis, and MP2 in a quadruple-zeta one, in the DFT code (5 atoms): 19 s on 8 vCPUs (AMD EPYC).", "CCSD(T) in a triple-zeta basis, and MP2 in a quadruple-zeta one, in the DFT code (6 atoms): 6 s on 4 vCPUs (AMD EPYC).", "PBE0-D3(BJ) single points of the two unrelaxed fragments, in the DFT code (5 atoms): 11 s on 4 vCPUs (AMD EPYC)."]}